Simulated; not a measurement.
{"formula": "TiNbSbO6", "space_group": "P-1", "property": "effective masses", "method": {"name": "r²SCAN without spin–orbit coupling or phonons, as the bare bands' conductivity masses, averaged over each edge's carriers at 300 K", "program": "The DFT code and BoltzTraP2 26.3.1"}, "notes": ["A carrier's mass is the harmonic mean over directions.", "The distance to the next band is the least at one k-point, among the states within 0.1 eV of the edge.", "Coordinates of k are in the reciprocal axes of the conventional cell.", "The remaining notes are on the crystal's structure and ground state.", "The gap in r²SCAN is typically 20 to 30% too narrow, by our tests."], "caution": "Some of these results are doubtful; see the notes after them.", "structure": {"cell": {"a": 4.847, "b": 5.523, "c": 8.641, "alpha": 91.48, "beta": 106.28, "gamma": 90.81}, "sites": [["Ti", "2i", 0.0691, 0.3227, 0.152], ["Nb", "2i", 0.4107, 0.1816, 0.848], ["Sb", "2i", 0.3011, 0.7439, 0.5014], ["O", "2i", 0.0952, 0.9237, 0.7768], ["O", "2i", 0.1754, 0.4317, 0.7751], ["O", "2i", 0.2211, 0.6531, 0.0603], ["O", "2i", 0.3397, 0.1536, 0.0622], ["O", "2i", 0.3501, 0.4164, 0.3616], ["O", "2i", 0.4852, 0.0853, 0.6358]], "relaxed_in": "r²SCAN", "starting_structure": "a calculated one from the Materials Project"}, "values": {"electron_mass_mₑ": 3.3, "electron_masses_by_direction_mₑ": {"at 27° from [011]": 2.4, "at 10° from a": 3.1, "at 12° from [01−1]": 6.2}, "electron_density_of_states_mass_mₑ": 5.2, "effective_density_of_conduction_states_at_300_K_per_cm3": 3e+20, "conduction_bottom_at": "zone-boundary point k = (0, 0, 0.5)", "distance_to_the_next_conduction_band_eV": 0.01, "hole_mass_mₑ": 1.3, "hole_masses_by_direction_mₑ": {"at 16° from [111]": 0.53, "at 16° from [1−11]": 3.0, "at 6° from a": 7.6}, "hole_density_of_states_mass_mₑ": 2.6, "effective_density_of_valence_states_at_300_K_per_cm3": 1e+20, "valence_top_at": "zone-boundary point k = (0, 0, 0.5)", "distance_to_the_next_valence_band_eV": 0.36}, "ground_state": {"method": "r²SCAN", "program": "dft", "energy_above_hull_meV_per_atom": 7, "magnetic_order": "none"}, "notes_on_the_results": {"on_the_method": {"known_error": "We have no test on bands as narrow as its electrons', whose masses depend strongly on the functional, and whose real carriers often hop as small polarons, while in our tests the holes' masses of nine semiconductors were 13% off HSE06's."}}, "run_times": {"this_property": ["r²SCAN single point with band energies, 5 runs (18 atoms, 48 k-points): from 10 s (bands at 114 k-points) to 26 s (bands at 320 k-points) on 16 vCPUs (AMD EPYC), summing to 1.7 min.", "BoltzTraP2, band interpolation and Boltzmann transport (18 atoms, 6 bands, 651 irreducible k-points): 8 s on 4 vCPUs (Intel Xeon).", "Together these used 28 vCPU-minutes."]}}